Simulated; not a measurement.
{"formula": "Tl3SbBr6", "space_group": "P4_2/m", "property": "relaxed structure and formation energy", "method": {"name": "r²SCAN+rVV10", "program": "our DFT code", "known_error": "On compounds with a large volume per atom in our tests, it missed measured formation enthalpies by 0.06 eV per atom and volumes by 1.7% on average."}, "notes": ["A learned potential took the relaxation's first steps, and DFT finished it. No distortion of lower symmetry was looked for, except any that an order of spins or orbitals brings, so the crystal may be unstable against one.", "The values with spin–orbit coupling rest on a further run, with no atom moved. All the others leave it out. In our tests on six compounds, our DFT code and VASP differed by 0.01 eV per atom on average in the coupling's effect on the formation energy.", "The hull is built from a list of measured and predicted phases of these elements, in the same method. Most of those were relaxed by a learned potential and then loosely by DFT, which in a few left the potential's cell as it was.", "Without spin–orbit coupling, which lowers free atoms of Tl, Pb, Bi and Po, the cohesive energy is too high.", "A label such as Tl1 counts that element's sites, in the structure's order.", "The formation energy is relative to hcp Tl, rhombohedral Sb and solid Br₂.", "Without spin–orbit coupling, the gap in r²SCAN+rVV10 of a halide of Tl or Pb is typically about 10% too narrow.", "With spin–orbit coupling a gap in r²SCAN+rVV10 is usually too narrow, so it needn't be nearer the real one than the gap without."], "caution": "Some of these results are doubtful; see the notes after them.", "values": {"formation_energy_eV_per_atom": -0.855, "energy_above_hull_meV_per_atom": 1, "cohesive_energy_eV_per_atom": 2.73, "band_gap_eV": 2.29, "gap_is_direct": false, "least_direct_gap_eV": 2.48, "density_g_per_cm3": 6.24, "volume_Å3_per_atom": 32.34, "magnetic_order": "none", "formation_energy_with_spin_orbit_eV_per_atom": -0.797, "band_gap_with_spin_orbit_eV": 1.95, "least_direct_gap_with_spin_orbit_eV": 2.12, "dimensions_of_bonding": 3, "is_polar": false, "nearest_neighbours_Å": {"Sb–Br": 2.79, "Tl–Br": 3.26}, "neighbours": {"Tl1": "8 Br (4 at 3.34 and 4 at 3.40 Å) [TlBr₈ cube]", "Tl2": "10 Br at 3.26 to 3.86 Å", "Sb": "6 Br (4 at 2.79 and 2 at 2.81 Å) [SbBr₆ octahedron, angles 86 to 94°]", "Br1": "1 Sb at 2.81 Å and 4 Tl (2 at 3.26 and 2 at 3.86 Å)", "Br2": "1 Sb at 2.79 Å and 5 Tl at 3.34 to 3.79 Å"}, "shortest_distances_of_other_pairs_Å": {"Tl–Tl": 3.81}, "lowest_mixture_of_other_formulas": [{"formula": "Tl2SbBr5", "space_group": "Pnma", "share_of_atoms": 0.8, "formation_energy_eV_per_atom": -0.832, "structure_is_by_analogy": true}, {"formula": "TlBr", "space_group": "Pm-3m", "share_of_atoms": 0.2, "formation_energy_eV_per_atom": -0.954, "structure_is_from": "the Materials Project"}], "energy_above_that_mixture_meV_per_atom": 1}, "structure": {"cell": {"a": 9.213, "c": 7.619}, "sites": [["Tl", "2a", 0, 0, 0], ["Tl", "4j", 0.4121, 0.2313, 0], ["Sb", "2c", 0, 0.5, 0], ["Br", "4j", 0.2973, 0.5664, 0], ["Br", "8k", 0.0659, 0.2943, 0.2569]], "relaxed_in": "r²SCAN+rVV10", "before_relaxation": {"source": "a guess, made by putting other elements into another crystal's structure, and relaxing or resizing it with learned potentials", "space_group": "P4_2/m", "cell": {"a": 9.368, "c": 7.688}, "sites": [["Tl", "2a", 0, 0, 0], ["Tl", "4j", 0.4259, 0.2291, 0], ["Sb", "2c", 0, 0.5, 0], ["Br", "4j", 0.2949, 0.5613, 0], ["Br", "8k", 0.0609, 0.296, 0.2564]]}}, "notes_on_the_results": {"notes": ["Learned potentials relaxed some other structures of this formula and put them higher, and DFT didn't calculate them, so one may still be lower.", "No moments survive from a start with parallel spins.", "The band gap is indirect, from X to Γ. The least direct gap lies at X."]}, "run_times": {"relaxation_and_ground_state": ["The learned potential PET-MAD, first guess at the structure, which DFT may not use (20 atoms): 10 s on 4 vCPUs (AMD EPYC).", "Our DFT code, r²SCAN+rVV10 single point (20 atoms, 3×3×3 k-mesh, spin-polarised): 29 s on 16 vCPUs (Intel Xeon).", "Our DFT code, r²SCAN+rVV10 single point (20 atoms, 3×3×3 k-mesh): 52 s on 4 vCPUs (Intel Xeon).", "Our DFT code, r²SCAN+rVV10 relaxation, 2 runs (20 atoms): 18 s (72 k-points, 2 steps) and 40 s (3×3×3 k-mesh, 7 steps) on 16 vCPUs (Intel Xeon).", "Our DFT code, r²SCAN+rVV10 single point with band energies, 3 runs (20 atoms, 3×3×3 k-mesh): from 9 s (bands at 13 k-points) to 17 s (bands at 35 k-points) on 16 vCPUs (Intel Xeon), summing to 41 s.", "Our DFT code, r²SCAN+rVV10+SOC single point with band energies, 2 runs (20 atoms, 3×3×3 k-mesh): 84 s (bands at 10 k-points) and 15 min (with a search for the band edges) on 16 vCPUs (Intel Xeon).", "Together these used 5.1 vCPU-hours."]}}